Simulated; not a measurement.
{"material": "amorphous Sb₄₅Te₅₅", "family": "selector and phase-change alloys", "design": {"base": "Sb", "second": "Te", "second_percent": 55, "third": null, "third_percent": 0, "fourth": null, "fourth_percent": 0}, "nominal_atomic_percent": {"Sb": 45.0, "Te": 55.0}, "method": "A learned potential (a NEP) cooled 6 melts of about 100 atoms (starting temperature 1200 K) at 0.7 to 6.3 K/ps, under 0.3 GPa, and another, PET-MAD, annealed them. r²SCAN+rVV10 then relaxed each glass's atoms and volume at 0 K. The melts were cooled under a load, which was chosen to bring six trial glasses near their measured densities. So fast a quench leaves more disorder than a real glass has, and the composition may really crystallise or unmix. VASP then calculated the cells in r²SCAN+rVV10 at one k-point, without spin. A cell counts as relaxed if no force is over 0.15 eV/Å. A learned potential proposes how the ions follow a strain or a field, and directions in which it slides are pinned. That can leave one cell's modulus a fifth too high. The moduli are Voigt's averages, an upper bound. Neighbours are counted within 0.4 Å of the sum of their covalent radii but not across four-membered rings, and their means are over the atoms. The mean bond length averages each kind of bond's median. The formation energy is from the elements' crystals and molecules, whose runs had their own cutoff and k-meshes, with no correction. The electrons' responses are plain r²SCAN's. The spectrum is of independent electrons on a finer mesh, with the empty bands raised by HSE06's shift. Tauc's line is fitted where α is 100,000 to 400,000 per cm. The index is at 1550 nm, from that spectrum alone. The index leaves out the defects' absorption, below the Tauc gap or under 0.25 eV in r²SCAN. A nearly gapless cell's index can be a fifth from the others'.", "check_against_measurements": {"summary": "Against measurements on chalcogenide films and glasses, this method's mean error, and its root-mean-square error in a change, were: density 3% low and 4% (32 cases, and 1 with no value); Young's modulus 14% low and 20% (32 cases); index 7% high and 11% (18 cases); dielectric constant κ 4% high and 24% (8 cases, and 2 with no value); Tauc gap 22% low and 29% (27 cases). Over amorphous materials of all sorts, they were 1% high and 2% for 50 bond lengths, and 1% high and 13% for 53 coordination numbers. Between like materials the Tauc gap did no better than predicting no change. There were too few cases to judge dielectric constant κ. No formation energy or thermal conductivity was compared.", "properties": {"density": {"bar": "met", "least_change_taken_as_resolved": "10%"}, "Young's modulus": {"bar": "missed, with an error in a change of 20%, against a bar of 13% and 44% for predicting no change", "least_change_taken_as_resolved": "22%"}, "refractive index": {"bar": "missed, with an error in a change of 11%, against a bar of 3.5% and 22% for predicting no change", "least_change_taken_as_resolved": "13%"}, "mean bond length": {"bar": "missed, with an error in a change of 2.7% among films, against a bar of 2% and 22% for predicting no change", "least_change_taken_as_resolved": "4%"}, "mean coordination number": {"bar": "missed, with an error in a change of 13% (15% among films), against a bar of 10% and 69% for predicting no change", "least_change_taken_as_resolved": "17%"}}, "failed": {"Tauc gap, between like materials": "an error in a change of 29%, against a bar of 9% and 24% for predicting no change"}}, "remarks": ["Tauc's line is fitted to the cells' mean r²SCAN spectrum of independent electrons, raised by that much, where α is 100,000 to 400,000 cm⁻¹."], "density_g_per_cm3": {"mean": 5.88, "standard_error": 0.012, "cells": 6}, "youngs_modulus_gpa": {"mean": 21.036, "standard_error": 0.404, "cells": 6}, "refractive_index": {"mean": 5.075, "standard_error": 0.096, "cells": 4}, "tauc_gap_ev": {"mean": 0.697, "standard_error": 0.015, "cells": 4}, "mean_coordination": {"mean": 2.673, "standard_error": 0.03, "cells": 6}, "mean_bond_length_angstrom": {"mean": 2.897, "standard_error": 0.004, "cells": 6}, "formation_energy_ev_per_atom": {"mean": 0.011, "standard_error": 0.003, "cells": 6}, "reuss_lower_bound_on_youngs_modulus_gpa": 18.145, "neighbours": {"Sb": {"Sb": {"number": 0.652, "median_distance_angstrom": 2.937}, "Te": {"number": 2.6, "median_distance_angstrom": 2.891}}, "Te": {"Sb": {"number": 2.127, "median_distance_angstrom": 2.891}, "Te": {"number": 0.073, "median_distance_angstrom": 2.96}}}, "spectrum": {"note": "Near and below the gap it includes the defect states that so fast a quench leaves.", "photon_energy_ev": [0.2, 0.7, 1.2, 1.7, 2.2, 2.7, 3.2, 3.7], "epsilon_2": [0.0, 3.186, 10.978, 21.32, 25.558, 23.531, 19.035, 14.592]}, "notes_on_the_results": {"remarks": ["4 of the 6 melts showed Bragg peaks at first, and ended amorphous only when cooled again, faster.", "Cell 1 gave no response to a field. Its Born charges missed their sum rule by over 0.1 e an atom, as a stalled run's can, and it is left out.", "Cell 2 gave no response to a field. Its Born charges missed their sum rule by over 0.1 e an atom, as a stalled run's can, and it is left out.", "Cell 3 gave no response to a field. Its gap in r²SCAN is under 0.25 eV, which is too narrow for a finite field.", "Cell 4 gave no response to a field. Its gap in r²SCAN is under 0.25 eV, which is too narrow for a finite field.", "HSE06's highest filled and lowest empty levels at Γ, which may be a defect's, lie 0.77, 0.69, 0.19, 0.49 eV apart in the cells. It puts the six levels on each side of the gap 0.25 eV further apart, on average, than r²SCAN does.", "The cells' own indices are 5.227, 5.247, 4.945, 4.870, and those cells' mean density is 5.875 g/cm³.", "These cells' mean spectrum absorbs at the index's wavelength (α is about 30,000 cm⁻¹), so that figure is the real part."]}, "run_times": ["melt and quench on a learned NEP in LAMMPS, and an anneal on PET-MAD-S 1.6, 6 runs (98 to 102 atoms): 943 to 1,427 s each on 4 vCPUs (AMD EPYC).", "r²SCAN+rVV10 relaxation in VASP, 6 runs (98 to 102 atoms): 776 to 2,567 s each on 16 vCPUs (AMD EPYC).", "r²SCAN response to a field in VASP, 2 runs (98 to 102 atoms): 3,730 to 4,122 s each on 16 vCPUs (Intel Xeon).", "r²SCAN+rVV10 elastic constants in VASP, 6 runs (98 to 102 atoms): 959 to 1,608 s each on 16 vCPUs (AMD EPYC, Intel Xeon).", "HSE06 levels in VASP, 4 runs (98 to 102 atoms): 152 to 295 s each on 16 vCPUs (AMD EPYC, Intel Xeon).", "r²SCAN optical spectrum in VASP, 4 runs (98 to 102 atoms): 495 to 756 s each on 16 vCPUs (AMD EPYC, Intel Xeon).", "r²SCAN response to a field in VASP, with no result, 2 runs: 79 to 121 s each on 16 vCPUs (AMD EPYC)."]}